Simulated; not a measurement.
{"formula": "GdSb2", "space_group": "Cmce", "property": "magnetic moments under pressure", "method": {"name": "r²SCAN+rVV10, from cells of slightly less and more volume with the shape and atoms relaxed, at 0 K", "program": "dft", "known_error": "In our tests of r²SCAN on three strongly magnetic metals, the net moment's fall with pressure was within 12% of the measured one in two of them, but three times too small in YFe₂, and in 29 crystals whose d ln m/d ln V was 1 or more, another meta-GGA found no magnetic order in half, and typically differed by a factor of two in the rest."}, "notes": ["The values leave out spin–orbit coupling."], "caution": "The crystal's structure or ground state is in some doubt; see the notes after the results.", "values": {"log_moment_slope_with_log_volume": 0.03, "hydrostatic_bulk_modulus_GPa": 62.7}, "structure": {"cell": {"a": 6.162, "b": 6.027, "c": 18.042}, "sites": [["Gd", "8f", 0, 0.1435, 0.1104], ["Sb", "8e", 0.25, 0.3763, 0.25], ["Sb", "8f", 0, 0.1383, 0.4367]], "relaxed_in": "r²SCAN+rVV10", "starting_structure": "a calculated one from the Open Quantum Materials Database"}, "ground_state": {"method": "r²SCAN+rVV10", "program": "dft", "energy_above_hull_meV_per_atom": 14, "magnetic_order": "antiferromagnetic"}, "notes_on_the_results": {"notes": ["With 2% less and more volume (steps of 0.02 in ln V), and the shape and atoms relaxed, in the same magnetic order, the pressure changes by +1.31 and −1.20 GPa, which is a bulk modulus of 62.7 GPa. Each 1% of volume changes a by 0.27%, b by 0.23% and c by 0.50%.", "The integral of the spin density's size, which is 2.45 μB per atom, changes by −0.05% when squeezed and by +0.06% when stretched, so d ln m/d ln V is 0.03.", "The remaining notes are on the crystal's structure and ground state.", "r²SCAN+rVV10 can choose the wrong magnetic order in a metal."]}, "run_times": {"this_property": ["r²SCAN+rVV10 relaxation in a fixed cell, 9 runs (24 atoms, 128 k-points, spin-polarised): from 2.5 min (4 steps) to 4.3 min (5 steps) on 16 vCPUs (AMD EPYC), summing to 30 min."]}}